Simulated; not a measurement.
{"formula": "RbTbZnTe3", "space_group": "Cmcm", "property": "infrared spectrum", "method": {"name": "r²SCAN+rVV10, from the harmonic vibrations at Γ and the Born charges, with the response to a field in r²SCAN", "program": "our DFT code", "known_error": "In our tests of r²SCAN on 200 measured infrared and Raman lines of 41 crystals, half of the frequencies were within 1.6% and nine in ten within 7%, soft ones worst, but no intensity was compared with a measurement; none of those tests used our PAW files with 4f in the core."}, "notes": ["By symmetry, the optical modes are 5Ag + 4B1g + B2g + 5B3g, seen in Raman spectra alone; 6B1u + 6B2u + 4B3u, seen in infrared spectra alone; and 2Au, seen in neither.", "Only a few kinds of bond are examined in naming a mode's motion, so it may also stretch others.", "The lines are at their harmonic, transverse frequencies. Stability away from Γ wasn't calculated. Intensities are areas, averaged over directions and for a mole of the formula as it's written. A relative one has the largest as 100, and is null where symmetry forbids the line. Brackets give the direction of the field that is absorbed. Only the main shares of the kinetic energy are given.", "The values leave out spin–orbit coupling.", "The remaining notes are on the crystal's structure and ground state.", "Tb is calculated as trivalent, with its 4f electrons held in the core, so their moment and levels are left out. Its PAW file is pslibrary's, regenerated with an added f projector that was set by agreement with VASP.", "The gap in r²SCAN+rVV10 is typically 20 to 30% too narrow, by our tests.", "With spin–orbit coupling a gap in r²SCAN+rVV10 is usually too narrow, so it needn't be nearer the real one than the gap without.", "The ground state's values with spin–orbit coupling are our DFT code's without it, plus the changes that VASP finds in r²SCAN, since our DFT code can't add it with our PAW files that hold 4f electrons in the core."], "caution": "Some of these results are doubtful; see the notes after them.", "values": {"infrared_active_lines": 16, "strongest_line_cm-1": 106, "its_intensity_km_per_mol": 247, "total_intensity_km_per_mol": 818, "highest_polar_longitudinal_frequency_cm-1": 196, "lines": [{"frequency_cm-1": 26, "symmetry": "B1u (∥ c)", "relative_intensity": 0, "raman_active": false, "kinetic_energy": "Te 44%, Tb 32%, Rb 23%"}, {"frequency_cm-1": 40, "symmetry": "Au", "relative_intensity": null, "raman_active": false, "kinetic_energy": "Te 52%, Tb 48%"}, {"frequency_cm-1": 47, "symmetry": "Ag", "relative_intensity": null, "raman_active": true, "kinetic_energy": "Te 57%, Zn 25%, Rb 17%"}, {"frequency_cm-1": 48, "symmetry": "B1g", "relative_intensity": null, "raman_active": true, "kinetic_energy": "Te 47%, Rb 29%, Zn 24%"}, {"frequency_cm-1": 53, "symmetry": "B3g", "relative_intensity": null, "raman_active": true, "kinetic_energy": "Rb 81%, Te 18%"}, {"frequency_cm-1": 59, "symmetry": "B3u (∥ a)", "relative_intensity": 0, "raman_active": false, "kinetic_energy": "Te 45%, Tb 27%, Zn 22%"}, {"frequency_cm-1": 62, "symmetry": "B2u (∥ b)", "relative_intensity": 0, "raman_active": false, "kinetic_energy": "Te 61%, Tb 20%, Zn 18%"}, {"frequency_cm-1": 64, "symmetry": "B3g", "relative_intensity": null, "raman_active": true, "kinetic_energy": "Te 61%, Zn 26%"}, {"frequency_cm-1": 64, "symmetry": "B1u (∥ c)", "relative_intensity": 1, "raman_active": false, "kinetic_energy": "Rb 33%, Te 33%, Tb 32%"}, {"frequency_cm-1": 68, "symmetry": "B1u (∥ c)", "relative_intensity": 21, "raman_active": false, "kinetic_energy": "Te 37%, Rb 30%, Tb 21%"}, {"frequency_cm-1": 71, "symmetry": "B1g", "relative_intensity": null, "raman_active": true, "kinetic_energy": "Rb 62%, Te 20%, Zn 18%"}, {"frequency_cm-1": 72, "symmetry": "B3u (∥ a)", "relative_intensity": 0, "raman_active": false, "kinetic_energy": "Rb 79%"}, {"frequency_cm-1": 76, "symmetry": "Ag", "relative_intensity": null, "raman_active": true, "kinetic_energy": "Rb 74%, Te 22%"}, {"frequency_cm-1": 81, "symmetry": "B2u (∥ b)", "relative_intensity": 18, "raman_active": false, "kinetic_energy": "Rb 84%"}, {"frequency_cm-1": 94, "symmetry": "B2g", "relative_intensity": null, "raman_active": true, "kinetic_energy": "Te 100%"}, {"frequency_cm-1": 98, "symmetry": "B1g", "relative_intensity": null, "raman_active": true, "kinetic_energy": "Te 91%"}, {"frequency_cm-1": 99, "symmetry": "B2u (∥ b)", "relative_intensity": 0, "raman_active": false, "kinetic_energy": "Tb 71%"}, {"frequency_cm-1": 105, "symmetry": "Au", "relative_intensity": null, "raman_active": false, "kinetic_energy": "Tb 52%, Te 48%"}, {"frequency_cm-1": 106, "symmetry": "B3u (∥ a)", "relative_intensity": 100, "raman_active": false, "kinetic_energy": "Te 50%, Tb 47%"}, {"frequency_cm-1": 110, "symmetry": "B3g", "relative_intensity": null, "raman_active": true, "kinetic_energy": "Te 93%"}, {"frequency_cm-1": 118, "symmetry": "Ag", "relative_intensity": null, "raman_active": true, "kinetic_energy": "Te 92%"}, {"frequency_cm-1": 123, "symmetry": "B2u (∥ b)", "relative_intensity": 2, "raman_active": false, "kinetic_energy": "Te 87%"}, {"frequency_cm-1": 123, "symmetry": "B1g", "relative_intensity": null, "raman_active": true, "kinetic_energy": "Zn 57%, Te 42%", "motion": "stretches Zn–Te"}, {"frequency_cm-1": 125, "symmetry": "B3u (∥ a)", "relative_intensity": 41, "raman_active": false, "kinetic_energy": "Zn 58%, Te 41%", "motion": "stretches Zn–Te"}, {"frequency_cm-1": 125, "symmetry": "B1u (∥ c)", "relative_intensity": 86, "raman_active": false, "kinetic_energy": "Tb 44%, Te 43%"}, {"frequency_cm-1": 126, "symmetry": "Ag", "relative_intensity": null, "raman_active": true, "kinetic_energy": "Te 96%"}, {"frequency_cm-1": 135, "symmetry": "B3g", "relative_intensity": null, "raman_active": true, "kinetic_energy": "Te 99%"}, {"frequency_cm-1": 136, "symmetry": "B1u (∥ c)", "relative_intensity": 20, "raman_active": false, "kinetic_energy": "Te 61%, Tb 39%"}, {"frequency_cm-1": 145, "symmetry": "B2u (∥ b)", "relative_intensity": 10, "raman_active": false, "kinetic_energy": "Tb 59%, Te 39%"}, {"frequency_cm-1": 165, "symmetry": "Ag", "relative_intensity": null, "raman_active": true, "kinetic_energy": "Zn 67%, Te 32%", "motion": "stretches Zn–Te"}, {"frequency_cm-1": 185, "symmetry": "B2u (∥ b)", "relative_intensity": 14, "raman_active": false, "kinetic_energy": "Zn 54%, Te 31%", "motion": "stretches Zn–Te"}, {"frequency_cm-1": 188, "symmetry": "B1u (∥ c)", "relative_intensity": 17, "raman_active": false, "kinetic_energy": "Zn 63%, Te 28%", "motion": "stretches Zn–Te"}, {"frequency_cm-1": 188, "symmetry": "B3g", "relative_intensity": null, "raman_active": true, "kinetic_energy": "Zn 71%, Te 28%", "motion": "stretches Zn–Te"}]}, "structure": {"cell": {"a": 4.382, "b": 15.953, "c": 11.621}, "sites": [["Rb", "4c", 0, 0.2527, 0.25], ["Tb", "4a", 0, 0, 0], ["Zn", "4c", 0, 0.5388, 0.25], ["Te", "4c", 0, 0.9356, 0.25], ["Te", "8f", 0, 0.3711, 0.56]], "relaxed_in": "r²SCAN+rVV10", "starting_structure": "a calculated one from the Open Quantum Materials Database"}, "ground_state": {"method": "r²SCAN+rVV10", "program": "our DFT code", "energy_above_hull_meV_per_atom": 0, "magnetic_order_without_4f_moments": "none"}, "notes_on_the_results": {"notes": ["The second strongest line, at 125 cm⁻¹, is 86% as strong as the strongest, so a small error could make them change places.", "The Born charges, as means over directions and each element's atoms, are 1.37 for Rb, 3.62 for Tb, 1.52 for Zn and −2.17 for Te. A line's dipole needn't follow from the mean Born charges, since their principal values run from 1.08 to 1.78 for Rb, from 1.57 to 4.69 for Tb, from 0.71 to 1.96 for Zn and from −3.25 to −1.13 for Te.", "The remaining notes are on the crystal's structure and ground state.", "The ground state's band edges weren't searched for again with spin–orbit coupling, so its gap with that may be too wide."]}, "run_times": {"this_property": ["Our DFT code, r²SCAN+rVV10 finite-difference Γ-point phonons with their ground state (12 atoms, 48 k-points): 6.5 min on 16 vCPUs (AMD EPYC).", "Our DFT code, r²SCAN DFPT permittivity and Born charges with their ground state (12 atoms, 48 k-points, 768-point k-mesh for the field's response in a reduced basis): 8.2 min on 16 vCPUs (AMD EPYC).", "Together these used 3.9 vCPU-hours."]}}